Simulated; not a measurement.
{"formula": "CrRhSe4", "space_group": "C2/m", "property": "plasma frequency and Fermi velocity", "method": {"name": "r²SCAN+rVV10", "program": "The DFT code and BoltzTraP2 26.3.1", "known_error": "In our tests on 28 metals, its plasma frequencies missed the measured ones by 13% in the median and were mostly too high, most of all in the magnets Fe and FeSn, at 1.7 and 2.6 times the measured."}, "notes": ["BoltzTraP2 interpolated the bands from 1729 irreducible k-points. The sums over the Fermi surface are at 300 K, without spin–orbit coupling. The plasma frequency is Drude's, unscreened. All electrons are taken to have one mean free path λ, which isn't calculated. Correlations that make electrons heavier are left out.", "These are the figures of the magnetic order that is given, and can change much with that order.", "The remaining notes are on the crystal's structure and ground state.", "Without a U, r²SCAN+rVV10 can turn an insulating sulfide or selenide with moments into a metal, as r²SCAN did GaV₄S₈ in our tests, though most such metals had no gap in HSE06 either.", "r²SCAN+rVV10 can give a metal moments that are too large, or that the real one lacks, and can choose the wrong order."], "structure": {"cell": {"a": 12.348, "b": 3.616, "c": 6.087, "beta": 118.94}, "sites": [["Cr", "2a", 0, 0, 0], ["Rh", "2d", 0, 0.5, 0.5], ["Se", "4i", 0.129, 0, 0.4663], ["Se", "4i", 0.3708, 0, 0.0349]], "relaxed_in": "r²SCAN+rVV10", "starting_structure": "a calculated one from the Alexandria database"}, "values": {"plasma_frequency_eV": 2.81, "rms_fermi_velocity_1e5_m_per_s": 3.23, "resistivity_times_mean_free_path_1e-16_ohm_m2": 21.9, "lowest_plasma_frequency_eV": 1.88, "highest_plasma_frequency_eV": 3.55, "resistivity_times_mean_free_path_along_best_axis_1e-16_ohm_m2": 14.0, "resistivity_times_mean_free_path_along_worst_axis_1e-16_ohm_m2": 43.9}, "ground_state": {"method": "r²SCAN+rVV10", "program": "dft", "energy_above_hull_meV_per_atom": 102, "magnetic_order": "antiferromagnetic"}, "notes_on_the_results": {"notes": ["The plasma frequency is 3.55 eV along b, 2.76 at 14° from c and 1.88 at 14° from the normal to the bc plane, with a root mean square of 2.81. On their own k-mesh, these sums have 0.58 states per eV and atom at the Fermi level.", "The resistivity times λ is 14.0 × 10⁻¹⁶ Ω m² along b, 23.4 at 11° from c and 43.9 at 11° from the normal to the bc plane, with a harmonic mean of 21.9."]}, "run_times": {"this_property": ["r²SCAN+rVV10 single point with band energies, 9 runs (12 atoms, 384 k-points, spin-polarised): from 22 s (bands at 95 k-points) to 2.1 min (bands at 577 k-points) on 16 vCPUs, summing to 10 min.", "BoltzTraP2, band interpolation and Boltzmann transport, 4 runs (12 atoms): from 3 s (12 bands, 95 irreducible k-points) to 13 s (14 bands, 1,729 irreducible k-points) on 4 vCPUs (Intel Xeon), summing to 24 s.", "Together these used 2.8 vCPU-hours."]}}